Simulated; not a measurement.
{"formula": "Pd5AgAl6", "space_group": "P2/m", "property": "Bader charges", "method": {"name": "r²SCAN, with Bader's analysis of the density", "program": "our DFT code", "known_error": "In our tests on over 100 crystals, our DFT code's and VASP's mean charges of an element differed by 0.01 e in the median, and by about 0.3 e at most, in perchlorates, where our DFT code's match a calculation with all the electrons."}, "notes": ["A Bader charge is not an oxidation state: in a salt it's usually smaller, and in an alloy it also counts how the atoms share the space.", "Our own script averages the atoms' charges, and gives any maximum of the density on a bond between two like atoms of a non-metal or metalloid to those atoms.", "Electrons between the atoms, as in an electride, count as an atom's unless the density has a maximum there."], "values": {"mean_charges_e": {"Pd": -1.85, "Ag": -1.15, "Al": 1.73}, "mean_basin_volumes_Å3": {"Pd": 22.1, "Ag": 20.3, "Al": 7.1}}, "structure": {"cell": {"a": 4.334, "b": 6.144, "c": 6.866, "beta": 108.15}, "sites": [["Pd", "1a", 0, 0, 0], ["Pd", "2m", 0.3346, 0, 0.6695], ["Pd", "2n", 0.3344, 0.5, 0.6695], ["Ag", "1b", 0, 0.5, 0], ["Al", "2j", 0.5, 0.2418, 0], ["Al", "4o", 0.1708, 0.2465, 0.341]], "relaxed_in": "r²SCAN", "starting_structure": "a calculated one from the Alexandria database"}, "ground_state": {"method": "r²SCAN", "program": "our DFT code", "energy_above_hull_meV_per_atom": 49, "magnetic_order": "none"}, "notes_on_the_results": {"notes": ["The remaining notes are on the crystal's structure and ground state.", "The crystal's structure is within 0.1 Å of space group Cmmm."]}, "run_times": {"this_property": ["Our DFT code, r²SCAN single point with Bader charges (12 atoms, 480 k-points): 19 s on 16 vCPUs (AMD EPYC)."]}}